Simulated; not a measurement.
{"formula": "ScAsS", "space_group": "Pnma", "property": "band gap", "method": {"name": "HSE06, without phonons or spin–orbit coupling, but for the values that name the coupling", "program": "dft", "known_error": "In our tests on 27 semiconductors to which it gave under 1 eV, HSE06 missed the measured gap by 0.2 eV on average."}, "notes": ["Coordinates of k are in the reciprocal axes of the conventional cell."], "structure": {"cell": {"a": 6.618, "b": 3.506, "c": 10.214}, "sites": [["Sc", "4c", 0.2409, 0.25, 0.1898], ["As", "4c", 0.38, 0.25, 0.468], ["S", "4c", 0.4657, 0.25, 0.8218]], "relaxed_in": "r²SCAN", "starting_structure": "a calculated one from the Alexandria database"}, "values": {"band_gap_eV": 0.47, "gap_type": "indirect", "valence_top_at": "zone-boundary point k = (0.5, 0, 0.5)", "conduction_bottom_at": "Γ", "least_direct_gap_eV": 0.74, "least_direct_gap_at": "Γ", "band_gap_with_spin_orbit_eV": 0.46}, "ground_state": {"method": "r²SCAN", "program": "dft", "energy_above_hull_meV_per_atom": 111, "band_gap_eV": 0.19, "magnetic_order": "none"}, "notes_on_the_results": {"notes": ["The gap with spin–orbit coupling is HSE06's, less the 0.01 eV that the coupling takes from the gap in r²SCAN on this structure."]}, "run_times": {"this_property": ["HSE06 single point with band energies, 2 runs (12 atoms, 72 k-points): 29 s (bands at 2 k-points) and 29 s (bands at 4 k-points) on 16 vCPUs (AMD EPYC).", "r²SCAN+SOC single point with band energies (12 atoms, 60 k-points, with a search for the band edges over many further k-points): 16 s on 16 vCPUs (AMD EPYC).", "Together these used 20 vCPU-minutes.", "Of these, the runs added for a study of the band edges with spin–orbit coupling (methods run: r²SCAN+SOC) used 4.3 vCPU-minutes.", "A calculation may also rest on runs that weren't added for it."]}}